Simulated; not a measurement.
{"formula": "CoCO3", "space_group": "Pnma", "property": "magnetic ground state among collinear orders", "method": {"name": "r²SCAN+U (U = 2.3 eV on Co)", "program": "dft", "known_error": "On oxides and halides with a U in our tests, it told rightly whether a magnet has a net moment or is an antiferromagnet in 158 of 184, missed measured ordered moments by 0.3 μB on average, and gave an order to 10 of 11 that really have none. Its competing phases and elements may have used any of our builds. Put on one zero, their energies agreed within 0.13 meV per atom in nine of ten, but about one magnetic run in fifty ended in another state."}, "notes": ["The moments are spins alone, and a site's is that within a sphere whose radius is about 0.4 of its atom's shortest bond.", "A label such as O2 counts that element's sites, in the structure's order.", "In our tests on oxides, the gap in r²SCAN with a U missed measured ones by 0.5 eV on average, and was about as often too wide as too narrow."], "caution": "Some of these results are doubtful; see the notes after them.", "structure": {"cell": {"a": 5.885, "b": 7.594, "c": 4.33}, "sites": [["Co", "4a", 0, 0, 0], ["C", "4c", 0.1312, 0.25, 0.4991], ["O", "4c", 0.0426, 0.25, 0.2304], ["O", "8d", 0.1806, 0.1033, 0.6333]], "relaxed_in": "r²SCAN+U (U = 2.3 eV on Co)", "starting_structure": "a calculated one from the Open Quantum Materials Database"}, "values": {"magnetic_order": "antiferromagnetic", "kind_of_order_is_decided_in_this_method": true, "net_moment_μB_per_formula_unit": 0.0, "site_moments_μB": {"Co": [2.62, -2.62], "O2": [0.03, -0.03]}, "list_of_orders": [{"order": "the ground state's order (spins opposed in none of the Co–Co pairs at 3.65 Å, all at 3.80 Å and none at 4.33 Å)", "energy_meV_per_magnetic_atom": -14.5}, {"order": "spins opposed in half of the Co–Co pairs at 3.65 Å, all at 3.80 Å and none at 4.33 Å", "energy_meV_per_magnetic_atom": -12.8}, {"order": "spins opposed in half of the Co–Co pairs at 3.65 Å, all at 3.80 Å and all at 4.33 Å", "energy_meV_per_magnetic_atom": -11.4}, {"order": "spins opposed in all of the Co–Co pairs at 3.65 Å, all at 3.80 Å and none at 4.33 Å", "energy_meV_per_magnetic_atom": -11.1}, {"order": "parallel spins", "energy_meV_per_magnetic_atom": 0}]}, "ground_state": {"method": "r²SCAN+U", "program": "dft", "energy_above_hull_meV_per_atom": 34}, "notes_on_the_results": {"notes": ["By their coarse meshes of k-points, the list's energies can be several meV off.", "The crystal lies 34 meV per atom above another structure of this formula, a measured one (COD 9007713) in space group R-3c.", "Spins are parallel out to 3.65 Å, and opposed in all of the Co–Co pairs at 3.80 Å and in none at 4.33 Å. The spins form alternating (010) layers, 3.8 Å apart.", "This is the lowest state found from 18 collinear starts. The list's distances and energies, per Co, are from rougher runs with fewer k-points, on the structure relaxed from parallel spins. With the full k-points, and relaxed only where that promised a gain, this state lies 14.5 meV per Co below parallel spins. Relaxing this order promised next to no gain, so its structure is the one to which the parallel start relaxed. The list leaves out further states, from −7.7 up.", "The electrons with a U may settle in several states, and this is the lowest that a search found in this cell."]}}